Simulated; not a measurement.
{"formula": "AgTaF6", "space_group": "P-31c", "property": "refractive index and optical absorption", "method": {"name": "r²SCAN by independent particles, moved to HSE06's gap, without excitons, local fields, phonons or spin–orbit coupling", "program": "dft", "known_error": "In our tests on 54 crystals with direct gaps over 1.2 eV, it missed the refractive index measured below the gap by 3% on average, while Abbe numbers were about a quarter too high, and absorption near the edge was often only half the measured."}, "notes": ["The onsets rest on HSE06's gap, which is too narrow in such halides, and leave out excitons, which lower a real edge and so take back part of that error. In our tests on five, that gap lay from 1.5 eV under the measured edge of absorption to 0.3 above it.", "The remaining notes are on the crystal's structure and ground state.", "r²SCAN puts Cu's and Ag's filled d levels too high, so such a compound's gap is typically 1 to 2 eV too narrow, and can close.", "With spin–orbit coupling a gap in r²SCAN is usually too narrow, so it needn't be nearer the real one than the gap without."], "caution": "Some of these results are doubtful; see the notes after them.", "values": {"refractive_index_at_long_wavelengths": 1.53, "electronic_permittivity": 2.34, "refractive_index_at_589_nm": 1.55, "refractive_index_at_589_nm_by_polarisation": {"across c": 1.54, "along c": 1.56}, "birefringence_at_long_wavelengths": 0.02, "birefringence_at_589_nm": 0.022, "abbe_number": 50, "onset_of_direct_absorption_at_1_per_μm_eV": 5.48, "onset_above_band_gap_eV": 0.05, "onset_of_direct_absorption_at_10_per_μm_eV": 5.6, "direct_absorption_at_589_nm_per_μm": 0, "efficiency_of_an_ideal_solar_cell_0.5_μm_thick_by_direct_absorption_percent": 0.0}, "structure": {"cell": {"a": 5.284, "c": 10.812}, "sites": [["Ag", "2c", "1/3", "2/3", 0.25], ["Ta", "2b", 0, 0, 0], ["F", "12i", 0.0047, 0.2957, 0.103]], "relaxed_in": "r²SCAN", "starting_structure": "a calculated one from the Alexandria database"}, "ground_state": {"method": "r²SCAN", "program": "dft", "energy_above_hull_meV_per_atom": 6, "magnetic_order": "none"}, "notes_on_the_results": {"notes": ["Every transition is moved up by 1.55 eV, which makes the least direct gap 5.44 eV, as in HSE06. That is also its band gap, to within 0.02 eV.", "The transition across r²SCAN's least direct gap, at M, is weak: its Kane energy 2|p|²/m is 0.06 eV, as a mean over polarisations (0.09 across c and 0.00 along c). That is summed over the 2 transitions within about 0.03 eV of the lowest. No transition at that point up to 3.0 eV higher has a mean Kane energy of 1 eV.", "Some polarisation reaches 1 per μm at 5.46 eV, and at 5.55 eV all of them do, a spread of 0.08 eV. By axis, it is first reached at 5.46 eV across c and 5.55 eV along c.", "Up to 12 eV, the mean ε₂, smoothed, has peaks of 1.7 at 5.7 eV, 1.1 at 6.3 eV and 7.0 at 9.4 eV.", "Spin–orbit coupling, which is left out, narrows the least direct gap by 0.19 eV, and may move the onsets by as much.", "The remaining notes are on the crystal's structure and ground state.", "The crystal lies 6 meV per atom above another structure of this formula, a measured one (COD 1509333) in space group P4_2/mcm."]}, "run_times": {"this_property": ["HSE06 single point with band energies (16 atoms, 32 k-points, bands at 2 k-points): 28 s on 16 vCPUs (AMD EPYC).", "r²SCAN single point with independent-particle optics, 2 runs (16 atoms, 75 k-points): 15 s (1 k-point for the optics, 40 empty bands) and 3.8 min (64 empty bands) on 4 vCPUs (AMD EPYC).", "Together these used 24 vCPU-minutes."]}}